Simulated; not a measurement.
{"material": "amorphous B₀.₅Ti₀.₅O₁.₀₇N₀.₄₆ on SiGe₃", "family": "amorphous insulators on silicon, germanium and other cubic channels", "design": {"channel": "SiGe3", "host": "B", "guest": "Ti", "share": 0.5, "nitrogen": 0.3}, "what": "one periodic stack of amorphous B₀.₅Ti₀.₅O₁.₀₇N₀.₄₆ and SiGe₃(001), with two interfaces", "formula": "Ti29B29Ge64N31O71Si24", "method": "A stack is periodic, with two abrupt interfaces on SiGe₃(001), and has no native oxide, interlayer, hydrogen or fixed charge. The insulator has just enough extra anions to take the electrons of the faces' cut bonds. The channel is an unstrained, ordered cell of eight atoms, and not a random alloy. The insulator was melted and quenched between the faces by the learned potential PET-MAD, with every mass set to 25 u, under restraints that keep the channel whole, its back bonds free of anions, the anions apart and the film unpolarised. Then r²SCAN relaxed it for up to about eight steps at one k-point, with the channel's inner planes held, and lined up the two sides by the potentials at their atoms. The insulator's edges are medians over 6 cells of the glass alone, which PET-MAD quenched and r²SCAN relaxed. They are from PBE0 with 1/ε∞ of exact exchange, in one snapshot of PET-MAD's zero-point and 300 K vibrations. The channel's edges are HSE06's at r²SCAN's lattice, with the valence edge raised as spin–orbit coupling raises r²SCAN's. The code is our DFT code, but for the channel's lattice and spin–orbit shift and the glass's ε∞, which are VASP's.", "check_against_measurements": {"summary": "This method failed its check, against internal photoemission from one group on 12 channels and photoemission from seven groups on silicon. Between channels, a change in the insulator's conduction edge over the channel's valence edge was 0.68 eV off (root mean square), where 0.5 was allowed and predicting no change gives 0.70. A change of insulator was 0.69 eV off for electrons, against 0.64, and 0.87 for holes, against 0.92. Without silica, both were about twice as far off as predicting no change. Against internal photoemission, the conduction edges of insulators other than silica lay 0.5 eV too low on silicon, on average, and 0.5 eV too high on germanium. Barriers for holes were 0.7 eV too high on average, and Al₂O₃'s and HfO₂'s on silicon 0.9 to 2.3 eV too high. Nine of the alloy channels weren't compared, SiGe among them. The channel's gap, which the barrier for electrons subtracts, is unchecked, as are the density, the permittivity and the bonds.", "properties": {}}, "caveats": ["The potential feels no long-range field, and it sets where the ions near the interface end up, and so the interface's dipole. Melting eight pairs again in r²SCAN moved their mean barriers by up to 0.7 eV, and the standard errors leave that out.", "A stack has a gap if r²SCAN gives it over 0.3 eV at its one k-point. The others are averaged in, and the mean is unsound if they are the majority.", "By our own rule, a cell is partly crystallised if its cations' strongest Bragg peak is over half a perfect crystal's. Glassy ones have 0.15 to 0.4 of it, and some lie between.", "The hybrid's gaps of these glasses can miss those of real films by about 2 eV either way. Silica's is 9.9 eV against a measured 8.9 (Afanas'ev and Stesmans, 2000)."], "this_stack": {"electron_barrier_ev": 1.507, "hole_barrier_ev": 1.743, "r2scan_gap_at_one_k_point_ev": 0.641}, "mean_of_all_stacks": {"electron_barrier_ev": 1.138, "hole_barrier_ev": 2.112, "percent_with_a_gap": 60.0}, "partly_crystallised": false, "strongest_bragg_peak_of_the_cations": 0.126, "mean_atom_of_the_channel_faces": {"bonds_to_insulator_anions": 1.875, "bonds_to_insulator_cations": 0.125, "bonds_along_the_face": 0.0, "share_with_under_four_bonds": 0.125}, "largest_force_left_ev_angstrom": 0.434, "quench_ps": 13.8, "structure_from_learned_potential": {"lattice_angstrom": [[11.229, 0.0, 0.0], [0.0, 11.229, 0.0], [0.0, 0.0, 33.02]], "sites_fractional": [["Ge", 0.981, 0.9996, 0.4184], ["Ge", 0.195, 0.206, 0.4302], ["Ge", 0.0423, 0.534, 0.4253], ["Ge", 0.2529, 0.7487, 0.422], ["Ge", 0.5399, 0.0295, 0.4221], ["Ge", 0.7504, 0.257, 0.4247], ["Ge", 0.4685, 0.5042, 0.4351], ["Ge", 0.7674, 0.7901, 0.4198], ["Ge", 0.3644, 0.1238, 0.3882], ["Ge", 0.3744, 0.622, 0.3802], ["Ge", 0.8698, 0.1383, 0.3771], ["Ge", 0.8792, 0.6292, 0.3853], ["Si", 0.1298, 0.3738, 0.3844], ["Si", 0.1239, 0.8763, 0.3817], ["Si", 0.6158, 0.3913, 0.389], ["Si", 0.6309, 0.8887, 0.3746], ["Si", 0.2497, 0.9986, 0.3416], ["Si", 0.25, 0.4953, 0.3406], ["Si", 0.7543, 0.0064, 0.3363], ["Si", 0.7469, 0.5015, 0.3443], ["Ge", 0.006, 0.2593, 0.3395], ["Ge", 0.0016, 0.7509, 0.3402], ["Ge", 0.4976, 0.256, 0.345], ["Ge", 0.502, 0.7516, 0.3399], ["Ge", 0.1264, 0.1236, 0.2976], ["Ge", 0.3736, 0.3764, 0.2976], ["Ge", 0.1264, 0.6236, 0.2976], ["Ge", 0.3736, 0.8764, 0.2976], ["Ge", 0.6264, 0.1236, 0.2976], ["Ge", 0.8736, 0.3764, 0.2976], ["Ge", 0.6264, 0.6236, 0.2976], ["Ge", 0.8736, 0.8764, 0.2976], ["Ge", 0.0014, 0.9986, 0.2541], ["Ge", 0.2486, 0.2514, 0.2541], ["Ge", 0.0014, 0.4986, 0.2541], ["Ge", 0.2486, 0.7514, 0.2541], ["Ge", 0.5014, 0.9986, 0.2541], ["Ge", 0.7486, 0.2514, 0.2541], ["Ge", 0.5014, 0.4986, 0.2541], ["Ge", 0.7486, 0.7514, 0.2541], ["Ge", 0.3736, 0.1236, 0.2116], ["Ge", 0.3736, 0.6236, 0.2116], ["Ge", 0.8736, 0.1236, 0.2116], ["Ge", 0.8736, 0.6236, 0.2116], ["Si", 0.1264, 0.3764, 0.2116], ["Si", 0.1264, 0.8764, 0.2116], ["Si", 0.6264, 0.3764, 0.2116], ["Si", 0.6264, 0.8764, 0.2116], ["Si", 0.2486, 0.9986, 0.17], ["Si", 0.2486, 0.4986, 0.17], ["Si", 0.7486, 0.9986, 0.17], ["Si", 0.7486, 0.4986, 0.17], ["Ge", 0.0014, 0.2514, 0.17], ["Ge", 0.0014, 0.7514, 0.17], ["Ge", 0.5014, 0.2514, 0.17], ["Ge", 0.5014, 0.7514, 0.17], ["Ge", 0.1264, 0.1236, 0.1275], ["Ge", 0.3736, 0.3764, 0.1275], ["Ge", 0.1264, 0.6236, 0.1275], ["Ge", 0.3736, 0.8764, 0.1275], ["Ge", 0.6264, 0.1236, 0.1275], ["Ge", 0.8736, 0.3764, 0.1275], ["Ge", 0.6264, 0.6236, 0.1275], ["Ge", 0.8736, 0.8764, 0.1275], ["Ge", 0.001, 0.0002, 0.0843], ["Ge", 0.2371, 0.2628, 0.0888], ["Ge", 0.9974, 0.5037, 0.0827], ["Ge", 0.2496, 0.7495, 0.0805], ["Ge", 0.4973, 0.0019, 0.0843], ["Ge", 0.748, 0.2517, 0.0813], ["Ge", 0.5023, 0.4978, 0.0812], ["Ge", 0.7438, 0.7511, 0.0838], ["Ge", 0.3534, 0.1308, 0.0513], ["Ge", 0.3724, 0.6156, 0.0343], ["Ge", 0.8801, 0.1248, 0.0399], ["Ge", 0.8592, 0.6168, 0.0406], ["Si", 0.1302, 0.3824, 0.0424], ["Si", 0.1199, 0.8789, 0.0404], ["Si", 0.621, 0.37, 0.0368], ["Si", 0.6258, 0.8831, 0.0412], ["Si", 0.2266, 0.0282, 0.0061], ["Si", 0.2713, 0.4546, 0.9945], ["Si", 0.7727, 0.9812, 0.0006], ["Si", 0.7492, 0.4874, 0.9935], ["Ge", 0.032, 0.24, 0.9996], ["Ge", 0.9681, 0.7684, 0.003], ["Ge", 0.4614, 0.2504, 0.0044], ["Ge", 0.5084, 0.7551, 0.9982], ["N", 0.4001, 0.0045, 0.8423], ["B", 0.2801, 0.302, 0.6851], ["O", 0.7258, 0.6596, 0.7957], ["O", 0.9999, 0.8937, 0.848], ["O", 0.3737, 0.247, 0.6646], ["Ti", 0.2582, 0.1086, 0.5387], ["O", 0.8429, 0.413, 0.6027], ["Ti", 0.5439, 0.3282, 0.6793], ["B", 0.3034, 0.7038, 0.673], ["Ti", 0.4951, 0.7664, 0.581], ["N", 0.9235, 0.6882, 0.8275], ["N", 0.7882, 0.8522, 0.841], ["Ti", 0.1726, 0.5229, 0.7022], ["O", 0.2348, 0.256, 0.4806], ["O", 0.4048, 0.5905, 0.8974], ["O", 0.8633, 0.3713, 0.7403], ["B", 0.6115, 0.1158, 0.9526], ["O", 0.0422, 0.8241, 0.9137], ["B", 0.7659, 0.2985, 0.7366], ["B", 0.2032, 0.3857, 0.8497], ["B", 0.2828, 0.9095, 0.481], ["B", 0.0884, 0.9412, 0.7065], ["O", 0.3398, 0.8182, 0.587], ["Ti", 0.6955, 0.1412, 0.6048], ["O", 0.8298, 0.2801, 0.9079], ["N", 0.0041, 0.6006, 0.8944], ["O", 0.0136, 0.4804, 0.4741], ["O", 0.5067, 0.7782, 0.8194], ["Ti", 0.4364, 0.4855, 0.5342], ["N", 0.2396, 0.4956, 0.8708], ["Ti", 0.3635, 0.8443, 0.8228], ["B", 0.2968, 0.9274, 0.6719], ["N", 0.5781, 0.161, 0.8394], ["O", 0.0763, 0.0297, 0.8968], ["B", 0.3107, 0.6077, 0.8699], ["O", 0.1614, 0.8847, 0.486], ["O", 0.757, 0.002, 0.5291], ["N", 0.0822, 0.9126, 0.7513], ["O", 0.0789, 0.1048, 0.4448], ["O", 0.9868, 0.9202, 0.6841], ["N", 0.6655, 0.5895, 0.8728], ["Ti", 0.1387, 0.1746, 0.9127], ["Ti", 0.9033, 0.0892, 0.6564], ["O", 0.7688, 0.0458, 0.8753], ["B", 0.8895, 0.3227, 0.9397], ["O", 0.9013, 0.4165, 0.6699], ["B", 0.428, 0.018, 0.961], ["Ti", 0.439, 0.5135, 0.6183], ["B", 0.0404, 0.9172, 0.886], ["O", 0.5645, 0.4529, 0.6477], ["O", 0.5689, 0.027, 0.6046], ["N", 0.4766, 0.5902, 0.4817], ["Ti", 0.0956, 0.8406, 0.5344], ["N", 0.8516, 0.9192, 0.4455], ["O", 0.4895, 0.0142, 0.6788], ["O", 0.6734, 0.2444, 0.5642], ["O", 0.3639, 0.1428, 0.5771], ["O", 0.0263, 0.4885, 0.7204], ["O", 0.7152, 0.0588, 0.9636], ["O", 0.2182, 0.3528, 0.811], ["B", 0.6719, 0.9389, 0.7411], ["Ti", 0.3211, 0.3369, 0.7677], ["Ti", 0.4278, 0.1087, 0.6303], ["N", 0.4839, 0.6031, 0.5732], ["O", 0.9887, 0.4453, 0.5527], ["N", 0.4525, 0.4606, 0.7982], ["Ti", 0.45, 0.1236, 0.8833], ["B", 0.7296, 0.9312, 0.8696], ["O", 0.6671, 0.7261, 0.455], ["B", 0.2888, 0.3708, 0.4806], ["O", 0.75, 0.0147, 0.6553], ["O", 0.5334, 0.4451, 0.9292], ["O", 0.6386, 0.861, 0.7102], ["B", 0.9276, 0.597, 0.8579], ["O", 0.8625, 0.8786, 0.9837], ["N", 0.6635, 0.1282, 0.4433], ["N", 0.3533, 0.8245, 0.4579], ["O", 0.5707, 0.9358, 0.4664], ["N", 0.5957, 0.1765, 0.9159], ["B", 0.8235, 0.1004, 0.7397], ["N", 0.362, 0.3484, 0.9735], ["Ti", 0.491, 0.0796, 0.8005], ["Ti", 0.9268, 0.8691, 0.7376], ["O", 0.542, 0.8034, 0.5302], ["B", 0.674, 0.3483, 0.5417], ["O", 0.5921, 0.7971, 0.6242], ["O", 0.2708, 0.5243, 0.7465], ["O", 0.4877, 0.6928, 0.7386], ["O", 0.5702, 0.3902, 0.526], ["O", 0.099, 0.6737, 0.5354], ["N", 0.2127, 0.9631, 0.7029], ["N", 0.1346, 0.3152, 0.8793], ["Ti", 0.5148, 0.3304, 0.8262], ["O", 0.0503, 0.1022, 0.6353], ["O", 0.227, 0.4025, 0.6688], ["O", 0.762, 0.1915, 0.7581], ["O", 0.1426, 0.1249, 0.9804], ["N", 0.3044, 0.9858, 0.6333], ["O", 0.2154, 0.5009, 0.9508], ["O", 0.6776, 0.3769, 0.8482], ["Ti", 0.4369, 0.54, 0.7502], ["Ti", 0.6544, 0.7372, 0.8406], ["Ti", 0.7227, 0.9966, 0.4758], ["O", 0.4195, 0.3094, 0.8734], ["Ti", 0.6109, 0.9312, 0.6549], ["O", 0.3246, 0.969, 0.975], ["O", 0.187, 0.679, 0.6845], ["O", 0.4727, 0.9693, 0.9244], ["B", 0.9278, 0.4233, 0.7101], ["O", 0.4462, 0.4035, 0.7202], ["O", 0.1092, 0.171, 0.5494], ["Ti", 0.7119, 0.1986, 0.8775], ["O", 0.7831, 0.4033, 0.5346], ["O", 0.2908, 0.7124, 0.8509], ["Ti", 0.1032, 0.4615, 0.9097], ["N", 0.8594, 0.0685, 0.5899], ["O", 0.365, 0.3833, 0.4472], ["O", 0.2464, 0.2687, 0.7234], ["N", 0.2667, 0.4557, 0.5117], ["N", 0.0171, 0.2966, 0.9468], ["B", 0.5474, 0.8666, 0.9188], ["O", 0.3823, 0.4094, 0.5833], ["O", 0.3255, 0.0128, 0.4979], ["O", 0.8222, 0.2371, 0.6415], ["N", 0.7944, 0.9758, 0.7468], ["N", 0.5043, 0.1059, 0.9784], ["O", 0.907, 0.1304, 0.7111], ["B", 0.8558, 0.3549, 0.6381], ["O", 0.8877, 0.7213, 0.7547], ["O", 0.2977, 0.1462, 0.9102], ["O", 0.685, 0.5844, 0.9649], ["O", 0.1502, 0.6405, 0.4424], ["Ti", 0.3816, 0.4194, 0.9154], ["N", 0.9607, 0.9245, 0.5472], ["B", 0.2153, 0.9166, 0.7454], ["N", 0.1892, 0.9613, 0.5681], ["B", 0.8535, 0.9913, 0.555], ["B", 0.7331, 0.4855, 0.8571], ["O", 0.5825, 0.212, 0.642], ["O", 0.8549, 0.4954, 0.8531], ["O", 0.0156, 0.6769, 0.9619], ["B", 0.874, 0.4185, 0.5625], ["N", 0.3195, 0.8813, 0.7674], ["N", 0.361, 0.8167, 0.6822], ["Ti", 0.5172, 0.7558, 0.4791], ["Ti", 0.4592, 0.8439, 0.728], ["B", 0.9084, 0.8154, 0.8392], ["N", 0.4303, 0.2268, 0.7856], ["O", 0.5726, 0.9737, 0.7629], ["Ti", 0.5778, 0.6006, 0.92], ["B", 0.2796, 0.9203, 0.5963], ["N", 0.5265, 0.764, 0.9448], ["O", 0.3644, 0.6146, 0.655], ["Ti", 0.1011, 0.5171, 0.5197], ["N", 0.6316, 0.8651, 0.8873], ["Ti", 0.0387, 0.0613, 0.5809], ["B", 0.8435, 0.6822, 0.7912], ["O", 0.6726, 0.3271, 0.7133], ["O", 0.8339, 0.3926, 0.9697], ["B", 0.0204, 0.705, 0.9212]]}, "structure_after_r2scan": {"lattice_angstrom": [[11.229, 0.0, 0.0], [0.0, 11.229, 0.0], [0.0, 0.0, 33.02]], "sites_fractional": [["Ge", 0.9936, 0.9964, 0.4181], ["Ge", 0.1995, 0.2081, 0.4289], ["Ge", 0.0459, 0.5297, 0.4253], ["Ge", 0.2537, 0.745, 0.4209], ["Ge", 0.5312, 0.0192, 0.4238], ["Ge", 0.7301, 0.2234, 0.4133], ["Ge", 0.4743, 0.5057, 0.4314], ["Ge", 0.7815, 0.7903, 0.4201], ["Ge", 0.3647, 0.1193, 0.3885], ["Ge", 0.3761, 0.6212, 0.3788], ["Ge", 0.883, 0.1277, 0.3747], ["Ge", 0.8819, 0.623, 0.3862], ["Si", 0.1329, 0.3732, 0.3841], ["Si", 0.1292, 0.8736, 0.381], ["Si", 0.6164, 0.388, 0.388], ["Si", 0.6316, 0.8821, 0.3772], ["Si", 0.2506, 0.9982, 0.3407], ["Si", 0.2504, 0.4953, 0.3397], ["Si", 0.7504, 0.0024, 0.3367], ["Si", 0.7481, 0.4998, 0.3434], ["Ge", 0.0083, 0.2618, 0.3384], ["Ge", 0.0015, 0.7502, 0.3403], ["Ge", 0.4962, 0.2514, 0.3443], ["Ge", 0.5037, 0.752, 0.3391], ["Ge", 0.1264, 0.1236, 0.2976], ["Ge", 0.3736, 0.3764, 0.2976], ["Ge", 0.1264, 0.6236, 0.2976], ["Ge", 0.3736, 0.8764, 0.2976], ["Ge", 0.6264, 0.1236, 0.2976], ["Ge", 0.8736, 0.3764, 0.2976], ["Ge", 0.6264, 0.6236, 0.2976], ["Ge", 0.8736, 0.8764, 0.2976], ["Ge", 0.0014, 0.9986, 0.2541], ["Ge", 0.2486, 0.2514, 0.2541], ["Ge", 0.0014, 0.4986, 0.2541], ["Ge", 0.2486, 0.7514, 0.2541], ["Ge", 0.5014, 0.9986, 0.2541], ["Ge", 0.7486, 0.2514, 0.2541], ["Ge", 0.5014, 0.4986, 0.2541], ["Ge", 0.7486, 0.7514, 0.2541], ["Ge", 0.3736, 0.1236, 0.2116], ["Ge", 0.3736, 0.6236, 0.2116], ["Ge", 0.8736, 0.1236, 0.2116], ["Ge", 0.8736, 0.6236, 0.2116], ["Si", 0.1264, 0.3764, 0.2116], ["Si", 0.1264, 0.8764, 0.2116], ["Si", 0.6264, 0.3764, 0.2116], ["Si", 0.6264, 0.8764, 0.2116], ["Si", 0.2486, 0.9986, 0.17], ["Si", 0.2486, 0.4986, 0.17], ["Si", 0.7486, 0.9986, 0.17], ["Si", 0.7486, 0.4986, 0.17], ["Ge", 0.0014, 0.2514, 0.17], ["Ge", 0.0014, 0.7514, 0.17], ["Ge", 0.5014, 0.2514, 0.17], ["Ge", 0.5014, 0.7514, 0.17], ["Ge", 0.1264, 0.1236, 0.1275], ["Ge", 0.3736, 0.3764, 0.1275], ["Ge", 0.1264, 0.6236, 0.1275], ["Ge", 0.3736, 0.8764, 0.1275], ["Ge", 0.6264, 0.1236, 0.1275], ["Ge", 0.8736, 0.3764, 0.1275], ["Ge", 0.6264, 0.6236, 0.1275], ["Ge", 0.8736, 0.8764, 0.1275], ["Ge", 0.0029, 0.9987, 0.0844], ["Ge", 0.2408, 0.2588, 0.0893], ["Ge", 0.9997, 0.5016, 0.0835], ["Ge", 0.2521, 0.7471, 0.0808], ["Ge", 0.4994, 0.0, 0.085], ["Ge", 0.7502, 0.2492, 0.0819], ["Ge", 0.504, 0.4955, 0.0815], ["Ge", 0.7456, 0.7485, 0.0841], ["Ge", 0.3569, 0.1277, 0.0509], ["Ge", 0.3739, 0.6113, 0.0344], ["Ge", 0.8831, 0.1239, 0.0395], ["Ge", 0.8613, 0.6128, 0.0409], ["Si", 0.1334, 0.379, 0.0435], ["Si", 0.1224, 0.8756, 0.0404], ["Si", 0.6223, 0.3653, 0.0372], ["Si", 0.6288, 0.8828, 0.0418], ["Si", 0.231, 0.024, 0.006], ["Si", 0.2718, 0.4523, 0.9954], ["Si", 0.7756, 0.9788, 0.0015], ["Si", 0.751, 0.4811, 0.9947], ["Ge", 0.0371, 0.2381, 0.0001], ["Ge", 0.9691, 0.7652, 0.0037], ["Ge", 0.4627, 0.2479, 0.0038], ["Ge", 0.5121, 0.7512, 0.999], ["N", 0.409, 0.999, 0.8439], ["B", 0.3055, 0.3044, 0.6839], ["O", 0.7344, 0.6484, 0.7969], ["O", 0.0067, 0.8856, 0.8501], ["O", 0.3976, 0.242, 0.6658], ["Ti", 0.2718, 0.0997, 0.5409], ["O", 0.8483, 0.397, 0.6029], ["Ti", 0.5647, 0.3277, 0.6779], ["B", 0.3091, 0.716, 0.6795], ["Ti", 0.4777, 0.749, 0.5857], ["N", 0.9331, 0.6811, 0.8277], ["N", 0.7958, 0.8426, 0.8423], ["Ti", 0.2094, 0.535, 0.7003], ["O", 0.2341, 0.2661, 0.478], ["O", 0.4118, 0.5837, 0.8997], ["O", 0.8975, 0.3687, 0.7341], ["B", 0.6152, 0.1111, 0.9525], ["O", 0.0482, 0.8181, 0.9159], ["B", 0.7919, 0.309, 0.729], ["B", 0.2103, 0.3797, 0.8514], ["B", 0.28, 0.9113, 0.4793], ["B", 0.1027, 0.9404, 0.71], ["O", 0.3296, 0.8089, 0.5961], ["Ti", 0.7148, 0.1419, 0.6022], ["O", 0.8339, 0.2745, 0.9089], ["N", 0.0106, 0.5949, 0.895], ["O", 0.0171, 0.4771, 0.4742], ["O", 0.5157, 0.7741, 0.8188], ["Ti", 0.4252, 0.4685, 0.5411], ["N", 0.249, 0.4875, 0.8735], ["Ti", 0.372, 0.8378, 0.8246], ["B", 0.3101, 0.9325, 0.6748], ["N", 0.5896, 0.1533, 0.8387], ["O", 0.0836, 0.0231, 0.8984], ["B", 0.3179, 0.6007, 0.8719], ["O", 0.1602, 0.8836, 0.486], ["O", 0.7651, 0.9818, 0.526], ["N", 0.0958, 0.9137, 0.7551], ["O", 0.0825, 0.1087, 0.4437], ["O", 0.002, 0.9132, 0.6879], ["N", 0.6716, 0.5823, 0.8745], ["Ti", 0.1458, 0.1678, 0.914], ["Ti", 0.9182, 0.0752, 0.6592], ["O", 0.7742, 0.0347, 0.8777], ["B", 0.893, 0.3175, 0.9405], ["O", 0.9533, 0.3936, 0.6642], ["B", 0.4326, 0.0127, 0.9611], ["Ti", 0.4014, 0.4849, 0.6246], ["B", 0.047, 0.9103, 0.8879], ["O", 0.5467, 0.4517, 0.6452], ["O", 0.5913, 0.0244, 0.6041], ["N", 0.4978, 0.6035, 0.473], ["Ti", 0.1064, 0.8371, 0.5357], ["N", 0.8674, 0.9187, 0.4437], ["O", 0.5124, 0.0161, 0.6763], ["O", 0.6807, 0.2443, 0.562], ["O", 0.3854, 0.1309, 0.5766], ["O", 0.0639, 0.4841, 0.7146], ["O", 0.7183, 0.0544, 0.9642], ["O", 0.2239, 0.3533, 0.8118], ["B", 0.6841, 0.9413, 0.7408], ["Ti", 0.3291, 0.3371, 0.7695], ["Ti", 0.4489, 0.1044, 0.6304], ["N", 0.442, 0.5882, 0.5805], ["O", 0.9932, 0.4442, 0.5534], ["N", 0.462, 0.4533, 0.8003], ["Ti", 0.4542, 0.1157, 0.8844], ["B", 0.7358, 0.9203, 0.871], ["O", 0.693, 0.7825, 0.4664], ["B", 0.2916, 0.3771, 0.4786], ["O", 0.7745, 0.9971, 0.6533], ["O", 0.5425, 0.4368, 0.9297], ["O", 0.6537, 0.8621, 0.7102], ["B", 0.935, 0.5906, 0.8583], ["O", 0.8642, 0.8754, 0.9847], ["N", 0.6644, 0.107, 0.4417], ["N", 0.3496, 0.8235, 0.4571], ["O", 0.5474, 0.9421, 0.4708], ["N", 0.602, 0.1702, 0.9154], ["B", 0.8356, 0.1055, 0.738], ["N", 0.362, 0.3477, 0.9735], ["Ti", 0.4994, 0.0739, 0.8012], ["Ti", 0.9398, 0.8728, 0.7413], ["O", 0.5134, 0.7908, 0.5343], ["B", 0.6774, 0.3539, 0.543], ["O", 0.5887, 0.7897, 0.6238], ["O", 0.2977, 0.5206, 0.7463], ["O", 0.5062, 0.6866, 0.7398], ["O", 0.5718, 0.3991, 0.5296], ["O", 0.1063, 0.6706, 0.5356], ["N", 0.2265, 0.9647, 0.7061], ["N", 0.1439, 0.3089, 0.881], ["Ti", 0.5242, 0.3211, 0.8273], ["O", 0.0603, 0.0811, 0.6339], ["O", 0.268, 0.4078, 0.6641], ["O", 0.7706, 0.2028, 0.7501], ["O", 0.1479, 0.1222, 0.9809], ["N", 0.3163, 0.9905, 0.6359], ["O", 0.2041, 0.5014, 0.9547], ["O", 0.6846, 0.3706, 0.8495], ["Ti", 0.4634, 0.5305, 0.7516], ["Ti", 0.6618, 0.7288, 0.8408], ["Ti", 0.7219, 0.958, 0.4752], ["O", 0.427, 0.3004, 0.8741], ["Ti", 0.6263, 0.9236, 0.6527], ["O", 0.3289, 0.9637, 0.9752], ["O", 0.1948, 0.6999, 0.6946], ["O", 0.4792, 0.9629, 0.925], ["B", 0.9692, 0.4137, 0.7045], ["O", 0.4759, 0.3927, 0.7231], ["O", 0.1283, 0.1719, 0.5515], ["Ti", 0.7207, 0.1888, 0.8777], ["O", 0.7847, 0.4131, 0.5361], ["O", 0.2994, 0.7049, 0.8527], ["Ti", 0.1072, 0.4563, 0.9117], ["N", 0.8681, 0.0731, 0.5832], ["O", 0.3698, 0.39, 0.4461], ["O", 0.2609, 0.2808, 0.7214], ["N", 0.2702, 0.4595, 0.5109], ["N", 0.0205, 0.2919, 0.9475], ["B", 0.5528, 0.8592, 0.9195], ["O", 0.3747, 0.3797, 0.5846], ["O", 0.3213, 0.0172, 0.4941], ["O", 0.843, 0.2232, 0.6417], ["N", 0.8046, 0.9829, 0.7473], ["N", 0.5067, 0.1039, 0.9775], ["O", 0.93, 0.1255, 0.7121], ["B", 0.8821, 0.3384, 0.6367], ["O", 0.8912, 0.7266, 0.7566], ["O", 0.3043, 0.1386, 0.9118], ["O", 0.6848, 0.5806, 0.9679], ["O", 0.1497, 0.6397, 0.4415], ["Ti", 0.3908, 0.4105, 0.9151], ["N", 0.9704, 0.9177, 0.5469], ["B", 0.2289, 0.9156, 0.7483], ["N", 0.2004, 0.9581, 0.5688], ["B", 0.8628, 0.9856, 0.5518], ["B", 0.7397, 0.4786, 0.8587], ["O", 0.6057, 0.2124, 0.6414], ["O", 0.8614, 0.4899, 0.8545], ["O", 0.0072, 0.6704, 0.9624], ["B", 0.8782, 0.4175, 0.5632], ["N", 0.3339, 0.8776, 0.7696], ["N", 0.3782, 0.8232, 0.6848], ["Ti", 0.511, 0.7652, 0.4809], ["Ti", 0.478, 0.8374, 0.7307], ["B", 0.9166, 0.8068, 0.8407], ["N", 0.4319, 0.2202, 0.7876], ["O", 0.5826, 0.9722, 0.7626], ["Ti", 0.5819, 0.5938, 0.9211], ["B", 0.2832, 0.921, 0.6007], ["N", 0.529, 0.7593, 0.946], ["O", 0.3509, 0.6119, 0.6633], ["Ti", 0.1032, 0.5154, 0.5198], ["N", 0.6376, 0.8533, 0.8883], ["Ti", 0.0456, 0.0607, 0.5793], ["B", 0.8511, 0.6769, 0.7923], ["O", 0.7069, 0.3523, 0.7044], ["O", 0.8369, 0.3885, 0.9706], ["B", 0.0228, 0.6988, 0.9222]]}, "definitions": "The barrier for holes is the channel's valence edge less the insulator's, and that for electrons is the insulator's conduction edge less the channel's. By our own rule, the glass's valence edge passes over one filled level for every 20 anions, which in oxides usually puts it 0.2 to 0.7 eV under the highest, and with nitrogen can put it further. Its conduction edge passes over up to as many empty levels that are spread over fewer than ten atoms.", "run_times": ["r²SCAN and HSE06 on the channel's crystal in our DFT code (8 atoms): 227 s on 16 vCPUs (AMD EPYC).", "melt, quench and vibrations of the glass with PET-MAD, 6 runs (121 atoms): 1,497 to 3,290 s each on 4 vCPUs (AMD EPYC, Intel Xeon).", "r²SCAN relaxation of the glass in our DFT code, 6 runs (121 atoms): 333 to 640 s each on 16 vCPUs (AMD EPYC, Intel Xeon).", "levels of the glass in our DFT code, once with HSE06 and twice with dielectric-dependent PBE0, 6 runs (121 atoms): 340 to 1,457 s each on 16 vCPUs (AMD EPYC, Intel Xeon).", "melt and quench of the insulator on the channel with PET-MAD, 10 runs (248 atoms): 728 to 1,962 s each on 16 vCPUs (AMD EPYC, Intel Xeon).", "r²SCAN relaxation of the stack in our DFT code, 10 runs (248 atoms): 238 to 634 s each on 16 vCPUs (AMD EPYC, Intel Xeon)."]}